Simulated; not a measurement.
{"formula": "Sr2GaTaO6", "space_group": "I4/m", "property": "point defect", "of": {"defect": "O vacancy", "site": ["O", "4e", 0, 0, 0.2503]}, "method": {"name": "HSE06 supercell at one k-point, with the atoms held where r²SCAN left them after a search in PBEsol, and corrected for its size", "program": "VASP 6.6.1, with our DFT code for the band gap and the permittivities, and pydefect 0.10.1 for the correction", "known_error": "Seven anion vacancies' levels were 0.5 eV from measured ones on average."}, "notes": ["A charge more negative than −2 would be unusual for this defect, and isn't counted.", "Each charge's spin was chosen at a k-point that splits degenerate levels, and in PBEsol unless another came close there, so a higher one may be the true one. Only the nearest neighbours are listed, so longer bonds may be left out.", "The remaining notes are on the crystal's structure and ground state.", "In a wide-gap oxide of Ti, V, Nb, Ta, Mo or W, the gap in r²SCAN is typically 0 to 15% below the measured edge of absorption, by our tests.", "With spin–orbit coupling a gap in r²SCAN is usually too narrow, so it needn't be nearer the real one than the gap without."], "caution": "Some of these results are doubtful; see the notes after them.", "values": {"host_band_gap_eV": 5.66, "stable_charges": [2, 0, -1, -2], "further_charges_may_be_stable": true, "transition_levels": [{"charges": "+2/0", "above_valence_band_eV": 3.52, "below_conduction_band_eV": 2.15}, {"charges": "0/-1", "above_valence_band_eV": 4.82, "below_conduction_band_eV": 0.85}, {"charges": "-1/-2", "above_valence_band_eV": 5.08, "below_conduction_band_eV": 0.59}]}, "structure": {"cell": {"a": 5.561, "c": 7.927}, "sites": [["Sr", "4d", 0, 0.5, 0.25], ["Ga", "2a", 0, 0, 0], ["Ta", "2b", 0, 0, 0.5], ["O", "4e", 0, 0, 0.2503], ["O", "8h", 0.2222, 0.2777, 0]], "relaxed_in": "r²SCAN", "starting_structure": "a measured one from the Crystallography Open Database"}, "ground_state": {"method": "r²SCAN", "program": "our DFT code", "energy_above_hull_meV_per_atom": 0, "magnetic_order": "none"}, "notes_on_the_results": {"notes": ["Charges from +2 to −4 were calculated, in a supercell of 60 atoms whose images lie 9.6 Å apart. There, at one mean-value k-point, away from Γ, VASP relaxed 21 defect structures with PBEsol, and then, with r²SCAN, the best at each charge that the defect held. A relaxation stops, often at its first step in the second functional, once it is predicted to gain under 4 meV more in the first or 8 meV in the second, and that gain is counted. One that runs out of steps may have up to 50 meV left. The size correction (after Kumagai and Oba) uses a static permittivity of 25 to 27 by axis. Of two sites it is on the one that is lowest at a charge of +2, by 0.06 eV in PBEsol. Its other charges were started only there, and on another site its levels may differ.", "VASP then ran HSE06 on seven of the defect's structures and on the perfect cell, with the atoms held. Those are the states that were stable in r²SCAN or might become so, and the hybrid hasn't tested any other charge. The valence-band top is the perfect cell's highest level, moved by r²SCAN's step from its k-point to the true top, and the gap of 5.7 eV is HSE06's by our DFT code. These values leave out spin–orbit coupling, which narrows the ground state's gap by 0.11 eV.", "The study in r²SCAN has these doubts. At a charge of −4, but for the move of the conduction-band bottom to HSE06's, electrons are bound hardly more deeply than in the perfect crystal, if at all, and may lie on the host. So that charge isn't counted. Whether a charge more negative than −2 is stable isn't known, since that turns on an energy that this method can't give. The hybrid ran only on its structures, so a level beside a charge of −4 isn't settled here either.", "As the Fermi level rises through the gap, the defect's charge seems to go from +2 to 0, then −1, then −2, then −4. (+2/0) lies 3.52 eV above the valence-band top and 2.15 eV below the conduction-band bottom. It takes more than one electron at once, but there the charge +1 lies 0.06 eV higher, so near that a negative U isn't shown. (0/−1) lies 4.82 eV above the valence-band top and 0.85 eV below the conduction-band bottom. (−1/−2) lies 5.08 eV above the valence-band top and 0.59 eV below the conduction-band bottom. (−2/−4) isn't settled, and came out 5.55 eV above the valence-band top and 0.12 eV below the conduction-band bottom. It takes more than one electron at once, but there the charge −3 lies 0.05 eV higher, so near that a negative U isn't shown.", "Counting from the valence-band top, the study from r²SCAN's energies, in the same gap, has (+2/0) at 3.47 eV; (0/−1) at 4.87 eV; (−1/−2) at 5.04 eV; (−2/−4) at 5.53 eV. Not all of that study's levels are settled.", "At a charge of +2, its nearest Ga (at first 1.98 Å away) moves about 0.15 Å outwards, and its nearest Ta (at first 1.98 Å away) moves about 0.2 Å outwards. At a charge of 0, its nearest Ga (at first 1.98 Å away) moves about 0.6 Å inwards, and its nearest Ta (at first 1.98 Å away) moves by under 0.05 Å on average. At a charge of −1, with one unpaired electron and 75% of the atoms' spin on one Ta, its nearest Ga (at first 1.98 Å away) moves about 0.7 Å inwards, and its nearest Ta (at first 1.98 Å away) moves about 0.15 Å inwards. At a charge of −2, with two unpaired electrons and 77% of the atoms' spin on one Ta, its nearest Ga (at first 1.98 Å away) moves about 0.8 Å inwards, and its nearest Ta (at first 1.98 Å away) moves about 0.3 Å inwards. At a charge of −4, one Ga atom nearby moves 1.2 Å towards the site, and then has 4 O at 2.31 to 2.45 Å and 1 Ta at 2.43 Å.", "That near the conduction-band bottom, and at so high a charge, (−2/−4) may not lie in the gap at all, given the error of the correction for the cell's size. At a charge of −4 the defect has more electrons than its kind usually holds. The extra electrons may be trapped on the host's atoms beside it, and no run shows whether they would be lower if trapped far away.", "In the study in r²SCAN, the last electron at a charge of −2 is bound hardly more deeply, if at all, than one that traps itself in the perfect crystal, which gains 0.56 eV with its self-interaction avoided. So it may belong or pass to the host, and that charge may not be stable. In such a compound of Ta, HSE06's gap may be too wide as well as too narrow, and the levels' depths err with it."]}, "run_times": {"this_property": ["Our DFT code, HSE06 single point with band energies (10 atoms, 4×4×4 k-mesh, bands at 3 k-points): 24 s on 16 vCPUs (AMD EPYC).", "Our DFT code, r²SCAN single point with band energies (10 atoms, 6×6×6 k-mesh, bands at 4 k-points): 11 s on 4 vCPUs (AMD EPYC).", "Our DFT code, r²SCAN DFPT Γ-point phonons, permittivity and Born charges with their ground state (10 atoms, 4×4×4 k-mesh, further k-points of its own for the field's response): 21 s on 16 vCPUs (Intel Xeon).", "pydefect, finite-size charge corrections, 30 runs: 2 to 3 s each on 4 vCPUs, summing to 62 s.", "Its runs, timed or not, include those on the perfect crystal, and the semilocal search for the defect's structures."]}}